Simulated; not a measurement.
{"formula": "NaYbGeO4", "space_group": "Pnma", "property": "electric field gradients and quadrupole couplings", "method": {"name": "r²SCAN", "program": "dft", "known_error": "In our tests on 74 crystals, none a known magnet or with a U, 83 quadrupole couplings lay typically 10% from the measured ones, but small ones can be far off, and in four salts with nearly degenerate d orbitals Fe's Mössbauer splittings were mostly 1.6 to 3 times too large."}, "notes": ["The gradients are for atoms at rest. Vzz is the tensor's principal value of largest size. A coupling is the size of eQVzz/h, for the isotope's tabulated quadrupole moment Q (Stone, IAEA, INDC(NDS)-0833, 2021). A site's number counts its element's sites in the structure's order.", "Spin–orbit coupling is left out, which can move the gradients at and beside Yb. In our tests it moved some heavy elements' by next to nothing, and Bi's in Bi₂Se₃ by over half.", "The gradients are those of the magnetic state, whose order, uneven filling of the orbitals or slight distortion can give a site a gradient or an asymmetry that the structure's symmetry forbids. Where it makes a site's atoms differ, the largest is given. An NQR line leaves out the hyperfine field of that order, which would split it.", "The remaining notes are on the crystal's structure and ground state.", "r²SCAN binds trivalent Yb too weakly, by about 0.6 eV for each Yb atom beyond its usual error, and divalent YbCl₂ by 0.4, in our tests against measurement. It also puts Yb's filled 4f levels too high, which narrows the gap of a compound of divalent Yb or closes it.", "Beside the open 4f shell of trivalent Ce, Eu or Yb, the gap in r²SCAN usually opens at the 4f levels, and was 4 to 8 times too narrow in our tests on five oxides.", "With spin–orbit coupling a gap in r²SCAN is usually too narrow, so it needn't be nearer the real one than the gap without.", "r²SCAN can choose the wrong magnetic order, or give one to a crystal that really has none."], "caution": "Some of these results are doubtful; see the notes after them.", "structure": {"cell": {"a": 11.28, "b": 6.374, "c": 5.22}, "sites": [["Na", "4a", 0, 0, 0], ["Yb", "4c", 0.2233, 0.25, 0.4984], ["Ge", "4c", 0.4031, 0.25, 0.054], ["O", "4c", 0.0477, 0.25, 0.327], ["O", "4c", 0.3903, 0.25, 0.7242], ["O", "8d", 0.1736, 0.5404, 0.7095]], "relaxed_in": "r²SCAN", "starting_structure": "a calculated one from the Materials Project"}, "values": {"sites": {"Na": {"Vzz_1e21_V_per_m2": 1.26, "asymmetry": 0.56, "Vzz_axis": "at 82° to its shortest bond (to O)", "isotope": "23Na", "quadrupole_coupling_size_MHz": 3.18, "highest_NQR_line_MHz": 1.67}, "Yb": {"Vzz_1e21_V_per_m2": null}, "Ge": {"Vzz_1e21_V_per_m2": 5.8, "asymmetry": 0.94, "isotope": "73Ge", "quadrupole_coupling_size_MHz": 27.5, "highest_NQR_line_MHz": 4.24}, "O1": {"Vzz_1e21_V_per_m2": 8.92, "asymmetry": 0.13, "isotope": "17O", "quadrupole_coupling_size_MHz": 5.52, "highest_NQR_line_MHz": 1.65}, "O2": {"Vzz_1e21_V_per_m2": 9.8, "asymmetry": 0.16, "isotope": "17O", "quadrupole_coupling_size_MHz": 6.07, "highest_NQR_line_MHz": 1.81}, "O3": {"Vzz_1e21_V_per_m2": 7.4, "asymmetry": 0.21, "isotope": "17O", "quadrupole_coupling_size_MHz": 4.58, "highest_NQR_line_MHz": 1.36}}}, "ground_state": {"method": "r²SCAN", "program": "dft", "energy_above_hull_meV_per_atom": 0, "magnetic_order": "ferromagnetic", "kind_of_order_is_decided_in_this_method": false}, "notes_on_the_results": {"notes": ["In 10²¹ V/m², Vzz comes out as +10.0 (asymmetry 0.08) at Yb. That isn't given as a value, since the f shell may be partly filled, and this calculation can't be relied on for which of its orbitals are filled.", "Where the asymmetry is near 1, Vzz's sign and axis say little.", "The remaining notes are on the crystal's structure and ground state.", "The magnetic order is undecided, since the lowest states are too close to rank with confidence.", "The ground state's band edges weren't searched for again with spin–orbit coupling, so its gap with that may be too wide."]}, "run_times": {"this_property": ["r²SCAN single point with electric field gradients (28 atoms, 144 k-points, spin-polarised): 1.7 min on 16 vCPUs (AMD EPYC)."]}}